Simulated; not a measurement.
{"formula": "Ba4PuRu3O12", "space_group": "R-3m", "property": "Mössbauer parameters", "of": {"nucleus": "99Ru"}, "method": {"name": "r²SCAN", "program": "dft", "known_error": "In our tests its isomer shifts missed 11 measured ones by 0.06 mm/s on average, of a range of 1.9."}, "notes": ["The hyperfine field rests on the calculated magnetic order, leaves out its orbital and dipolar parts, which can be as large, and isn't given as a value. In our tests on two oxides, with parallel spins, it was 0.9 and 2.9 times the measured one.", "The isomer shift is against Ru metal, from the density at the nucleus by a straight line that is fitted to the measured shifts of 11 sites. Four of those are complex ions, which we calculated in salts of our own choice. We haven't compared this nucleus's calculated couplings with measured ones.", "Spin–orbit coupling is left out, which can move the gradients at and beside Pu. In our tests it moved some heavy elements' by next to nothing, and Bi's in Bi₂Se₃ by over half.", "The gradients are those of the magnetic state, whose order, uneven filling of the orbitals or slight distortion can give a site a gradient or an asymmetry that the structure's symmetry forbids.", "The gradient at Ru depends on how its open d shell is filled, which spin–orbit coupling, left out here, can change. In our tests on four salts of Fe with nearly degenerate d orbitals, the splittings were mostly 1.6 to 3 times too large.", "The remaining notes are on the crystal's structure and ground state.", "The magnetic orders were compared without spin–orbit coupling, which is strong on Ru, and can change which is lowest.", "r²SCAN+U can choose the wrong magnetic order, or give one to a crystal that really has none."], "caution": "The crystal's structure or ground state is in some doubt; see the notes after the results.", "values": {"sites": {"Ru1": {"isomer_shift_mm_per_s": -0.35, "quadrupole_coupling_mm_per_s": 1.08, "Vzz_1e21_V_per_m2": 13.9, "asymmetry": 0, "Vzz_axis": "along c", "contact_hyperfine_field_T": null}, "Ru2": {"isomer_shift_mm_per_s": -0.2, "quadrupole_coupling_mm_per_s": -0.24, "Vzz_1e21_V_per_m2": -3.13, "asymmetry": 0, "Vzz_axis": "along c", "contact_hyperfine_field_T": null}}, "mean_isomer_shift_mm_per_s": -0.25}, "structure": {"cell": {"a": 5.875, "c": 29.312}, "sites": [["Ba", "6c", 0, 0, 0.1313], ["Ba", "6c", 0, 0, 0.2824], ["Pu", "3a", 0, 0, 0], ["Ru", "3b", 0, 0, 0.5], ["Ru", "6c", 0, 0, 0.4145], ["O", "18h", 0.1556, 0.8444, 0.457], ["O", "18h", 0.1587, 0.8413, 0.6234]], "relaxed_in": "r²SCAN+U (U = 1 eV on Pu)", "starting_structure": "a guess, made by putting other elements into another crystal's structure, and relaxing or resizing it with learned potentials"}, "ground_state": {"method": "r²SCAN+U", "program": "dft", "energy_above_hull_meV_per_atom": 2, "magnetic_order": "ferrimagnetic"}, "notes_on_the_results": {"notes": ["The parameters are for atoms at rest. Velocities are for the γ ray of 89.4 keV. They are calculated without the U, on the structure and in the magnetic order that r²SCAN+U gave. The coupling is eQVzz, for the excited level's tabulated quadrupole moment Q of +231 mb (Stone, IAEA, INDC(NDS)-0833, 2021). A site's number counts its element's sites in the structure's order.", "At Ru1 the calculation gives a contact hyperfine field of +6.3 T, counted as positive along the crystal's net spin moment.", "At Ru2 the calculation gives a contact hyperfine field of +24.0 T, counted as positive along the crystal's net spin moment.", "By Löwdin's projections, Ru1's d orbitals hold 6.47 electrons, and dxy + dx²−y² − (dxz + dyz)/2 − dz² is +0.46, with z along the axis of Vzz; Ru2's d orbitals hold 6.26 electrons, and dxy + dx²−y² − (dxz + dyz)/2 − dz² is −0.08, with z along the axis of Vzz. These counts move charge from anions to cations, so they compare only between sites with like neighbours, and to about 0.03 electron. A positive imbalance makes Vzz more positive, but uneven p orbitals, which aren't counted, often outweigh it.", "The remaining notes are on the crystal's structure and ground state.", "The ground state's moments on plutonium are the spins alone, without the orbital moments that spin–orbit coupling brings. The real moments on plutonium, and their order, may be quite different, or they may vanish.", "The electrons with a U may settle in several states, and this is the lowest that a search found in this cell.", "The crystal comes out as a metal with its U, which suits insulators: a U favours moments, and an order of charges or orbitals that would open a gap can be missed."]}, "run_times": {"this_property": ["r²SCAN single point (20 atoms, 32 k-points, spin-polarised): 2.0 min on 4 vCPUs (Intel Xeon).", "r²SCAN single point, 2 runs (20 atoms, 338 k-points, spin-polarised): 33 to 65 s each on 16 vCPUs.", "r²SCAN single point with electric field gradients, 2 runs (20 atoms, spin-polarised): 84 s (338 k-points) and 2.6 min (864 k-points) on 16 vCPUs (Intel Xeon).", "Together these used 98 vCPU-minutes."]}}